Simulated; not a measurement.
{"formula": "Sc2NiSi2", "space_group": "P4/mbm", "property": "optical response and colour of a metal", "method": {"name": "r²SCAN", "program": "dft", "known_error": "In our tests on 21 metals, its reflectance near 633 nm missed the measured one by 4 percentage points in the median, but by 19 to 28 in copper, TiN and AuAl₂, and in an earlier test by 38 in VN."}, "notes": ["The spectrum is that of independent particles, without local fields or spin–orbit coupling. The free electrons' damping isn't calculated, but taken as 0.1 eV. The transitions between bands are smeared by 0.1 eV, and their lifetimes, which would smooth peaks and dips, are left out.", "A reflectance is a flat surface's at normal incidence, and the colour is that of its mirror reflection in daylight. They and ε are means over polarisations. The film is free-standing and has that mean ε, and the sunlight is AM1.5G. The sphere is far smaller than the wavelength, and a value for a range is a mean over photon energy.", "The lowest plasmon is taken as the first energy at which ε₁ rises through zero with an ε₂ under 2, or under 5 if that zero is sharp. The strongest peak of energy loss can lie far higher. Over 8 eV ε₁ often grazes zero, so the plasmon can be many eV wide, and another zero could have counted. Its energy hasn't been tested against measurement."], "caution": "The crystal's structure or ground state is in some doubt; see the notes after the results.", "structure": {"cell": {"a": 6.126, "c": 4.23}, "sites": [["Sc", "4g", 0.1706, 0.6706, 0], ["Ni", "2b", 0, 0, 0.5], ["Si", "4h", 0.3596, 0.8596, 0.5]], "relaxed_in": "r²SCAN", "starting_structure": "a calculated one from the Alexandria database"}, "values": {"unscreened_plasma_energy_of_free_electrons_eV": 2.26, "least_unscreened_plasma_energy_over_polarisations_eV": 2.04, "polarisation_of_plasmon_and_onset": "along c", "lowest_plasmon_eV": 17.06, "interband_onset_eV": null, "reflectance_percent": {"450 nm": 48, "550 nm": 51, "633 nm": 51, "650 nm": 50}, "permittivity_at_633_nm": {"ε1": 11, "ε2": 22}, "interband_ε2": {"0.5 eV": 43, "0.75 eV": 27, "1 eV": 17, "1.25 eV": 20, "1.5 eV": 18, "2 eV": 23, "3 eV": 14, "5 eV": 9.8}, "colour_CIELAB": {"L*": 76, "a*": 0, "b*": 2, "C*": 2}, "sunlight_absorbed_by_an_opaque_piece_percent": 50, "daylight_through_a_10_nm_film_percent": 20, "width_of_hyperbolic_range_eV": 0.0, "absorption_of_a_small_sphere_in_water_um2_per_um3": {"400 to 700 nm": 12, "700 to 1350 nm": 4.9}, "mean_interband_ε2_from_800_to_2500_nm": 24}, "ground_state": {"method": "r²SCAN", "program": "dft", "energy_above_hull_meV_per_atom": 82, "magnetic_order": "none"}, "notes_on_the_results": {"notes": ["The free electrons' plasma energy is 2.26 eV (2.0 across c and 2.6 along c). The plasmon is given for light polarised along c, where the crystal conducts best. That polarisation's ε₁ first rises through zero at 0.79 eV, but with an ε₂ of 22 that is too damped to count as a plasmon. The lowest zero that is sharp, or has little loss, is the plasmon at 17.06 eV.", "Up to 8 eV, the mean ε₂ of the transitions between bands has a local peak of 24 at 2.1 eV. For light polarised along c, the ε₂ of the transitions between bands is already over 1 at 0.3 eV, the lowest energy that is looked at, so no onset is given. A clear window, in which it stays under 1 just above the plasmon, is looked for only where the plasmon lies under 5 eV.", "At 633 nm, depending on the polarisation, it reflects 53% across c and 45% along c, a contrast of 8 points.", "The absorption of a small sphere of it in water has no strong, clear peak between 0.5 and 5 eV, but rises to 50 μm² per μm³ by 5 eV. The sphere's plasmon needs ε₁ near −3.5 and a small ε₂.", "From 2.53 eV to 4.58 eV, ε₁ is negative for one polarisation and positive for another, and that is the widest of several such stretches. But to count as hyperbolic it has to be larger in size than ε₂ in both, and no such range is 0.05 eV wide. Within that stretch it comes nearest at 3.68 eV, where ε is −3.6 + 11i across c and 6.8 + 11i along c.", "The remaining notes are on the crystal's structure and ground state.", "Another structure of this formula, one built by analogy with a form of Sc₂FeSi₂, in space group C2/m, lies 78 meV per atom below the crystal."]}, "run_times": {"this_property": ["r²SCAN single point with independent-particle optics (10 atoms, 350 k-points, 175-point k-mesh for the optics, 128 bands, k·p interpolation between the k-points): 94 s on 4 vCPUs (Intel Xeon)."]}}